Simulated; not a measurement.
{"formula": "BaGeOF4", "space_group": "Pbcm", "property": "point defect", "of": {"defect": "interstitial H"}, "method": {"name": "r²SCAN supercell at one k-point, searched from several starting structures in PBEsol, corrected for its size, and set against HSE06's band edges", "program": "VASP 6.6.1, with our DFT code for the band edges and the permittivity, and pydefect 0.10.1 for the correction"}, "notes": ["Charges from +1 to −1 were calculated, in a supercell of 112 atoms whose images lie 10.7 Å apart. There, at one mean-value k-point, away from Γ, VASP relaxed twelve defect structures with PBEsol, and then, with r²SCAN, the best at each charge that the defect held. A relaxation stops, often at its first step in the second functional, once it is predicted to gain under 4 meV more in the first or 8 meV in the second, and that gain is counted. One that runs out of steps may have up to 50 meV left. The size correction (after Kumagai and Oba) uses a static permittivity of 8.7 to 11.4 by axis.", "Only its likeliest places were calculated, so a lower one may have been missed. Only the nearest neighbours are listed, so longer bonds may be left out. HSE06 often makes so wide a gap too narrow, by a few tenths of an eV or, in the widest, by over 2 eV, so levels may lie further from one edge or both than is given, and one just inside the true gap may be missed. The edges' error also passes into the formation energies of charged states, and of those with a shallow or localised carrier.", "The remaining notes are on the crystal's structure and ground state.", "The gap of a halide in r²SCAN is typically 25 to 35% too narrow, by our tests."], "caution": "Some of these results are doubtful; see the notes after them.", "structure": {"cell": {"a": 5.304, "b": 13.34, "c": 5.34}, "sites": [["Ba", "4d", 0.2362, 0.1008, 0.25], ["Ge", "4d", 0.1994, 0.8234, 0.25], ["O", "4c", 0.941, 0.25, 0], ["F", "4d", 0.0809, 0.4093, 0.25], ["F", "4d", 0.4902, 0.2689, 0.25], ["F", "8e", 0.321, 0.5837, 0.517]], "relaxed_in": "r²SCAN", "starting_structure": "a guess, made by putting other elements into another crystal's structure, and relaxing or resizing it with learned potentials"}, "values": {"host_band_gap_eV": 6.28, "stable_charges": null, "transition_levels": [{"charges": "+1/0", "above_valence_band_eV": null, "below_conduction_band_eV": null}, {"charges": "0/-1", "above_valence_band_eV": null, "below_conduction_band_eV": null}], "formation_energy_with_fermi_level_at_valence_band_top_eV": {"+1": -1.97, "0": null, "-1": 6.92}, "formation_energy_with_fermi_level_in_mid_gap_eV": null, "growth_for_these_energies": {"favours_the_defect": "most", "chemical_potentials_from_elements_at_0_K_eV": {"H": -0.71}, "in_equilibrium_with": ["H₂ gas at 1000 K and 1 bar"]}, "unpaired_electrons": {"+1": 0, "0": 1, "-1": 0}}, "ground_state": {"method": "r²SCAN", "program": "our DFT code", "energy_above_hull_meV_per_atom": 0, "magnetic_order": "none"}, "notes_on_the_results": {"notes": ["Aligned by the mean electrostatic potential, HSE06's valence-band top lies 0.88 eV below r²SCAN's, and its conduction-band bottom 0.40 eV above r²SCAN's, whose gap is 5.00 eV with the supercell's settings. Unless it is said below, a deep level stays put while those edges move, so its depth changes by that edge's shift.", "The charges' crossing (+1/−1) lies 4.45 eV above the valence-band top.", "At a charge of +1, it has 1 O at 0.98 Å. At a charge of −1, it has 1 Ge at 1.50 Å and 1 F at 1.63 Å, and one F atom has moved 1.1 Å away from it. At a charge of 0 the defect has the localised electron. 43% of its orbital is on one Ge, with 12% on one O and 29% in all on three F nearby. The Ge's 4 bonds to F, of 1.79 to 1.85 Å, lengthen by between 0.03 and 0.17 Å, and its 2 bonds to O, of 1.80 to 1.95 Å, lengthen by between 0.07 and 0.59 Å.", "The following capture's numbers are only for information, and aren't settled, since the energy of one of its two charges isn't. At a charge of 0 the defect can capture a hole from the valence-band top, which frees 4.09 eV. The atoms then move, by 6.3 amu^½ Å in mass-weighted distance, and give 2.72 eV to phonons, so the emission peaks at 1.37 eV. Of that relaxation, 0.46 eV is the correction for the cell's size, mostly for the ions' polarisation beyond it. The motion and its forces are only those within the cell. By the forces that set off that motion, the phonons' mean energy is 50 meV, and so the Huang–Rhys factor is 54. That makes the band 0.87 eV wide at half its height in the cold, and 1.01 eV at 300 K. The two states' parabolas cross 0.17 eV up, which is the classical barrier to capture without light. Any error in HSE06's gap passes into these energies.", "At a charge of 0 the electron is loosely trapped. In our tests such ones came out up to 1.1 eV deeper than in HSE06, so that charge's energy and levels aren't settled. That charge may be the lowest in mid-gap, so the energy there isn't settled.", "These numbers aren't settled, and are only for information. The charges that came out stable are +1, 0 and −1. With the Fermi level at the valence-band top, the formation energy came out at 2.12 eV at a charge of 0. A localised carrier's energy is from an orbital of the distorted cell without it, and moves with its band edge from r²SCAN to HSE06. Counted from the valence-band top, the runs put the level (+1/0) at 4.09 eV and the level (0/−1) at 4.80 eV. In mid-gap the formation energy came out at 1.17 eV.", "H₂ is taken as no richer than at 1000 K and 1 bar, and all else is at 0 K. Steam and hydrogen's other gaseous compounds are counted only as solids at 0 K, so in a crystal that hydrogen reduces easily the true formation energy is higher. With the Fermi level less than 1.97 eV above the valence-band top its energy is below zero, so it would form until it had pushed the Fermi level back."], "on_the_method": {"known_error": "This sort of defect wasn't checked systematically, but donors' levels deeper than 0.1 eV were 0.4 eV from measured ones on average, and anion vacancies' 0.6 eV; formation energies were 0.5 eV off for Schottky and Frenkel pairs, nearly all in halides, and a like calculation of neutral oxygen vacancies was 0.8 eV off."}}, "run_times": {"this_property": ["Our DFT code, r²SCAN single point (28 atoms, 36 k-points): 16 s on 4 vCPUs (AMD EPYC).", "Our DFT code, HSE06 single point with band energies (28 atoms, 18 k-points, bands at 2 k-points): 96 s on 16 vCPUs (Intel Xeon).", "Our DFT code, r²SCAN single point with band energies (28 atoms, 64 k-points, bands at 4 k-points): 31 s on 4 vCPUs (AMD EPYC).", "Our DFT code, r²SCAN DFPT Γ-point phonons, permittivity and Born charges with their ground state (28 atoms, 36 k-points, further k-points of its own for the field's response): 82 s on 16 vCPUs (Intel Xeon).", "pydefect, finite-size charge corrections, 17 runs: 2 to 3 s each on 4 vCPUs (AMD EPYC), summing to 46 s.", "Its runs, timed or not, include those on the perfect crystal, and any on an element, but not those behind its hull of competing phases."]}}